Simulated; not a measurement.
{"formula": "BaMgTe2O7", "space_group": "Ama2", "property": "surface energy and band edges", "of": {"face": "(0 1 0)", "termination": "Ba, with 2 O at 0.81 Å beneath it as cut"}, "method": {"name": "r²SCAN on a slab, with HSE06 for the band edges that are marked so", "program": "dft", "known_error": "In our tests on ten faces, ionisation energies were on average 0.4 eV off in HSE06 and 0.8 in r²SCAN, and up to 1.1 and 1.7 too low (MgO), and seven faces' affinities 0.3 and 0.4 eV off on average, and up to 0.9 and 1.2; the surface energy is untested."}, "notes": ["The cut breaks 19.6 Ba–O (2.85 to 3.00 Å) bonds per nm², for the two new faces together.", "The slab is bare and stoichiometric. A learned potential (PET-OMat) chose its cut and starting positions, from which r²SCAN relaxed it, with its middle held. A reconstruction may have been missed.", "The values leave out spin–orbit coupling.", "The remaining notes are on the crystal's structure and ground state.", "The gap in r²SCAN is typically 20 to 30% too narrow, by our tests."], "structure": {"cell": {"a": 5.579, "b": 15.279, "c": 7.324}, "sites": [["Ba", "4b", 0.25, 0.2088, 0], ["Mg", "4b", 0.25, 0.1175, 0.4856], ["Te", "4b", 0.25, 0.4221, 0.7383], ["Te", "4b", 0.25, 0.4263, 0.2553], ["O", "4a", 0, 0, 0.125], ["O", "4b", 0.25, 0.364, 0.4975], ["O", "4b", 0.25, 0.4857, 0.9641], ["O", "8c", 0.0057, 0.1439, 0.6879], ["O", "8c", 0.0061, 0.3444, 0.8089]], "relaxed_in": "r²SCAN", "starting_structure": "a measured one from the Crystallography Open Database", "slab": {"atoms": 66, "thickness_A": 22.9, "surface_cell": {"a": 5.58, "b": 7.32, "gamma": 90.0}}}, "values": {"surface_energy_J_per_m2": 0.52, "ionisation_energy_eV": 5.22, "electron_affinity_eV": 2.47, "ionisation_energy_hse06_eV": 6.07, "electron_affinity_hse06_eV": 2.26, "gap_at_face_eV": 2.75, "tensile_surface_stress_averaged_over_directions_N_per_m": -0.8, "outer_atoms_move_out_from_slab_middle_A": {"Ba": -0.5}}, "ground_state": {"method": "r²SCAN", "program": "dft", "energy_above_hull_meV_per_atom": 0, "magnetic_order": "none"}, "run_times": {"this_property": ["The learned potential PET-OMat, first guess at the structure, which DFT may not use (22 atoms): 9 s on 4 vCPUs (Intel Xeon).", "The learned potential PET-OMat, screening and relaxations of candidate slabs, 4 runs (at most 128 atoms): from 2.1 min (1 face) to 5.4 min (13 faces) on 16 vCPUs, summing to 14 min.", "r²SCAN relaxation in a fixed cell, 2 runs (9 k-points, cell with vacuum): 26 s (44 atoms, 6 steps) and 28 s (66 atoms, 2 steps) on 16 vCPUs (AMD EPYC).", "r²SCAN single point, 6 runs: from 31 s (22 atoms, 48 k-points) to 66 s (44 atoms, 12 k-points, cell with vacuum) on 4 vCPUs (AMD EPYC), summing to 4.2 min.", "r²SCAN single point, 13 runs: from 36 s (66 atoms, 12 k-points, cell with vacuum) to 7.7 min (110 atoms, 50 k-points, cell with vacuum) on 16 vCPUs (AMD EPYC), summing to 39 min.", "r²SCAN single point with band energies (66 atoms, 12 k-points, bands at 22 k-points, cell with vacuum): 95 s on 16 vCPUs (AMD EPYC).", "r²SCAN single point with band energies, 2 runs (22 atoms, bands at 1 k-point): 21 s (36 k-points) and 29 s (32 k-points) on 4 vCPUs (AMD EPYC).", "HSE06 single point with band energies (22 atoms, 36 k-points, bands at 1 k-point): 47 s on 16 vCPUs (AMD EPYC).", "HSE06 single point (44 atoms, 6 k-points, cell with vacuum): 11 min on 16 vCPUs (AMD EPYC).", "Together these used 18 vCPU-hours.", "These runs were for 6 cuts of its faces together."]}}